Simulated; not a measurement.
{"formula": "Zn3WN4", "space_group": "Pmn2_1", "property": "point defect", "of": {"defect": "C on N's site", "site": ["N", "4b", 0.2366, 0.6735, 0.6159]}, "method": {"name": "HSE06 supercell at one k-point, with the atoms held where r²SCAN left them after a search in PBEsol, and corrected for its size", "program": "VASP 6.6.1, with our DFT code for the band gap and the permittivities, and pydefect 0.10.1 for the correction", "known_error": "Only two deep acceptors' levels were checked, which were 0.06 and 0.13 eV deeper than measured."}, "notes": ["VASP then ran HSE06 on four of the defect's structures and on the perfect cell, with the atoms held. Those are the states that were stable in r²SCAN or might become so, and the hybrid hasn't tested any other charge. The valence-band top is the perfect cell's highest level, moved by r²SCAN's step from its k-point to the true top, and the gap of 3.8 eV is HSE06's by our DFT code. These values leave out spin–orbit coupling, which hardly changes the ground state's gap.", "Each charge's spin was chosen at a k-point that splits degenerate levels, and in PBEsol unless another came close there, so a higher one may be the true one. Only the nearest neighbours are listed, so longer bonds may be left out.", "The remaining notes are on the crystal's structure and ground state.", "The gap in r²SCAN is typically 20 to 30% too narrow, by our tests."], "caution": "Some of these results are doubtful; see the notes after them.", "values": {"host_band_gap_eV": 3.84, "stable_charges": [1, 0, -1], "transition_levels": [{"charges": "+1/0", "above_valence_band_eV": 0.39, "below_conduction_band_eV": 3.45}, {"charges": "0/-1", "above_valence_band_eV": 0.93, "below_conduction_band_eV": 2.91}]}, "structure": {"cell": {"a": 6.514, "b": 5.634, "c": 5.309}, "sites": [["Zn", "2a", 0, 0.1676, 0], ["Zn", "4b", 0.2487, 0.3324, 0.4993], ["W", "2a", 0, 0.83, 0.5], ["N", "2a", 0, 0.1433, 0.6163], ["N", "2a", 0, 0.8292, 0.1498], ["N", "4b", 0.2366, 0.6735, 0.6159]], "relaxed_in": "r²SCAN", "starting_structure": "a calculated one from the Materials Project"}, "ground_state": {"method": "r²SCAN", "program": "our DFT code", "energy_above_hull_meV_per_atom": 0, "magnetic_order": "none"}, "notes_on_the_results": {"notes": ["Charges from +1 to −1 were calculated, in a supercell of 64 atoms whose images lie 10.1 Å apart. There, at one mean-value k-point, away from Γ, VASP relaxed ten defect structures with PBEsol, and then, with r²SCAN, the best at each charge that the defect held. A relaxation stops, often at its first step in the second functional, once it is predicted to gain under 4 meV more in the first or 8 meV in the second, and that gain is counted. One that runs out of steps may have up to 50 meV left. The size correction (after Kumagai and Oba) uses a static permittivity of 11.4 to 13.6 by axis. Of three sites it is on the one that is lowest at a charge of −1, by 0.04 and 0.08 eV in PBEsol. Its other charges were started only there, and on another site its levels may differ.", "As the Fermi level rises through the gap, the defect's charge goes from +1 to 0, then −1. (+1/0) lies 0.39 eV above the valence-band top and 3.45 eV below the conduction-band bottom. (0/−1) lies 0.93 eV above the valence-band top and 2.91 eV below the conduction-band bottom.", "Counting from the valence-band top, the study from r²SCAN's energies, in the same gap, has (+1/0) at 0.61 eV; (0/−1) at 1.06 eV. Not all of that study's levels are settled.", "At a charge of −1, it has 1 W at 1.90 Å and 3 Zn at 1.99 Å, where N had 1 W at 1.88 Å and 3 Zn at 2.03 Å. At a charge of 0, with one unpaired electron and 35% of the atoms' spin on one C, it has 1 W at 1.94 Å and 3 Zn at 1.99 to 2.09 Å, where N had 1 W at 1.88 Å and 3 Zn at 2.03 Å. At a charge of +1, with two unpaired electrons and 32% of the atoms' spin on one C, it has 1 W at 1.98 Å and 3 Zn at 2.05 to 2.09 Å, where N had 1 W at 1.88 Å and 3 Zn at 2.03 Å.", "HSE06 often makes so wide a gap too narrow, by a few tenths of an eV or, in the widest, by over 2 eV, so levels may lie further from one edge or both than is given, and one just inside the true gap may be missed."]}, "run_times": {"this_property": ["Our DFT code, r²SCAN single point (16 atoms, 48 k-points): 11 s on 4 vCPUs (AMD EPYC).", "Our DFT code, HSE06 single point with band energies (16 atoms, 54 k-points, bands at 6 k-points): 1.8 min on 16 vCPUs (AMD EPYC).", "Our DFT code, r²SCAN single point with band energies (16 atoms, 108 k-points, bands at 4 k-points): 21 s on 4 vCPUs (AMD EPYC).", "Our DFT code, r²SCAN DFPT Γ-point phonons, permittivity and Born charges with their ground state (16 atoms, 48 k-points, further k-points of its own for the field's response): 45 s on 16 vCPUs (AMD EPYC).", "pydefect, finite-size charge corrections, 16 runs: 1 to 3 s each on 4 vCPUs, summing to 37 s.", "Its runs, timed or not, include those on the perfect crystal, and the semilocal search for the defect's structures."]}}